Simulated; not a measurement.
{"formula": "In3IBrCl", "space_group": "P2_1/m", "property": "Bader charges", "method": {"name": "r²SCAN+rVV10, with Bader's analysis of the density", "program": "our DFT code", "known_error": "In our tests on over 100 crystals, our DFT code's and VASP's mean charges of an element differed by 0.01 e in the median, and by about 0.3 e at most, in perchlorates, where our DFT code's match a calculation with all the electrons."}, "notes": ["A Bader charge is not an oxidation state: in a salt it's usually smaller, and in an alloy it also counts how the atoms share the space.", "Our own script averages the atoms' charges, and gives any maximum of the density on a bond between two like atoms of a non-metal or metalloid to those atoms.", "The values leave out spin–orbit coupling.", "The remaining notes are on the crystal's structure and ground state.", "The gap of a halide in r²SCAN+rVV10 is typically 25 to 35% too narrow, by our tests."], "values": {"mean_charges_e": {"In": 0.68, "I": -0.63, "Br": -0.69, "Cl": -0.73}, "mean_basin_volumes_Å3": {"In": 28.4, "I": 45.6, "Br": 35.5, "Cl": 27.8}}, "structure": {"cell": {"a": 8.81, "b": 4.518, "c": 10.181, "beta": 106.57}, "sites": [["In", "2e", 0.0186, 0.25, 0.2168], ["In", "2e", 0.462, 0.25, 0.1054], ["In", "2e", 0.7453, 0.25, 0.5391], ["I", "2e", 0.2435, 0.25, 0.7171], ["Br", "2e", 0.8068, 0.25, 0.927], ["Cl", "2e", 0.4289, 0.25, 0.3679]], "relaxed_in": "r²SCAN+rVV10", "starting_structure": "a calculated one from the Alexandria database"}, "ground_state": {"method": "r²SCAN+rVV10", "program": "our DFT code", "energy_above_hull_meV_per_atom": 14, "magnetic_order": "none"}, "run_times": {"this_property": ["Our DFT code, r²SCAN+rVV10 single point with Bader charges (12 atoms, 100 k-points): 15 s on 16 vCPUs (Intel Xeon)."]}}